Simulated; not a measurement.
{"formula": "CsCOF3", "space_group": "P2_1/c", "property": "elastic stiffness", "method": {"name": "r²SCAN, from the stresses under strains of about 1% with the atoms relaxed, at 0 K", "program": "dft", "known_error": "In our tests of r²SCAN on semiconductors and insulators without moments, the bulk modulus was typically 6% from the measured one (167 crystals), and the shear modulus 4%, mostly too high (57)."}, "notes": ["The constants are the independent ones, in Voigt's notation, with x along a and y in the plane of a and b.", "The first three moduli are a polycrystal's, as Hill's means of Reuss's and Voigt's bounds, and they give the sound speeds and the Debye temperature. The hydrostatic bulk modulus is a single crystal's, in the limit of zero pressure. The minimum conductivity is Cahill's estimate of what vibrations alone would carry in the same solid fully disordered, at high temperature, and isn't the crystal's.", "An elastically stable crystal can still have unstable vibrations.", "The remaining notes are on the crystal's structure and ground state.", "The gap of a halide in r²SCAN is typically 25 to 35% too narrow, by our tests."], "structure": {"cell": {"a": 5.906, "b": 7.764, "c": 9.513, "beta": 90.67}, "sites": [["Cs", "4e", 0.2289, 0.1567, 0.1811], ["C", "4e", 0.2397, 0.7062, 0.0645], ["O", "4e", 0.0689, 0.7076, 0.5818], ["F", "4e", 0.2659, 0.6282, 0.9324], ["F", "4e", 0.2746, 0.5668, 0.1582], ["F", "4e", 0.4504, 0.703, 0.5797]], "relaxed_in": "r²SCAN", "starting_structure": "a calculated one from the Materials Project"}, "values": {"bulk_modulus_GPa": 15.3, "shear_modulus_GPa": 4.5, "young_modulus_GPa": 12.4, "poisson_ratio": 0.37, "elastically_stable": true, "elastic_constants_GPa": {"C11": 20.7, "C12": 11.0, "C13": 17.0, "C22": 22.2, "C23": 8.2, "C33": 24.2, "C44": 4.7, "C55": 8.1, "C66": 2.6, "C15": 1.1, "C25": -0.8, "C35": 2.0, "C46": 0.0}, "density_g_per_cm3": 3.32, "hydrostatic_bulk_modulus_GPa": 15.2, "bulk_modulus_bounds_GPa": [15.2, 15.5], "shear_modulus_bounds_GPa": [3.9, 5.1], "universal_anisotropy_index": 1.5, "bulk_over_shear_modulus": 3.38, "young_moduli_along_x_y_z_GPa": [7.3, 16.1, 10.1], "linear_compressibilities_along_x_y_z_per_TPa": [16.3, 29.3, 20.3], "longitudinal_sound_speed_km_per_s": 2.54, "transverse_sound_speed_km_per_s": 1.17, "mean_sound_speed_km_per_s": 1.32, "debye_temperature_K": 149, "minimum_lattice_thermal_conductivity_W_per_m_K": 0.39}, "ground_state": {"method": "r²SCAN", "program": "dft", "energy_above_hull_meV_per_atom": 0, "magnetic_order": "none"}, "run_times": {"this_property": ["r²SCAN relaxation in a fixed cell for the elastic constants, 9 runs (24 atoms, 54 k-points): from 28 s (1 step) to 2.4 min (7 steps) on 4 vCPUs, summing to 10 min."]}}